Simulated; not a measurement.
{"fragment": "SiF2", "formula": "SiF2", "face": "Ir(100)", "about": "Part of a network of reactions for the thermal atomic layer deposition of Ir on itself. The slab was cut from the crystal at rev-vdW-DF2's lattice (a = 3.859 Å), and is 7.7 Å thick, with its lowest 60% of atoms held. In rev-vdW-DF2 its surface energy is 22% above that of the lowest face that was tried, (111). In rev-vdW-DF2's tests of this slab with Cl, CO and an adatom, a finer k-mesh than the energies' moved an energy of adsorption by up to 0.009 eV (0.5%), a wider cell (where the site was the same) by 0.02 eV (0.9%), and more held layers by 0.06 eV (3.3%), where the percentages are of those energies' mean size. This face is as it was cut. A real clean Ir(100) takes on a denser, nearly hexagonal top layer, which many adsorbates undo, and which wasn't calculated.", "method": "Plane-wave PAW DFT. rev-vdW-DF2 made the structures and vibrations, from starts that learned potentials proposed, and r²SCAN+rVV10, optB88-vdW and RPBE are single points on those structures. optB88-vdW is close kin to rev-vdW-DF2, so their agreement shows little, and RPBE has no dispersion, so it binds large fragments too weakly. A star marks what is adsorbed. Each fragment is alone in its cell on a clean face, where a film that grows is crowded and rough. Energies are electronic, with no zero-point energy unless they say so. The slab is Ir80, with its lowest 48 atoms held, in a cell of 1.19 nm² by 25 Å, with a dipole correction. Its k-mesh is 2×2 shifted for structures and 3×3 shifted for energies, which are extrapolated from a Gaussian smearing of 0.2 eV. Each energy had a search for lower electronic states. rev-vdW-DF2's also tested for a magnet, and the other methods have spin only where it found one. Free molecules and solids were relaxed in rev-vdW-DF2 too, in cells and meshes of their own, and each method has one cutoff for them and the slab. Atoms count as bonded within 1.22 times the sum of their covalent radii plus 0.1 Å, and hollows of different stacking aren't told apart. Wavenumbers are with the slab held still, so by the reduced mass the stretch of a bond to one of its atoms is too low, by up to about half where that atom is much the lighter.", "search": "The learned potential PET-MAD relaxed 112 starts, which were made by docking it at random sites. It then tried 64 changes to the lowest. Another learned potential relaxed 144 more starts. DFT relaxed 3 of the proposed structures.", "known_errors": ["Against 9 binding energies of H, O and small molecules on Ru, Rh and Ir, derived from measurements, the mean absolute error was 0.33 eV (29% of the mean size) in rev-vdW-DF2, 0.49 (43%) in r²SCAN+rVV10, 0.33 (29%) in optB88-vdW and 0.29 (25%) in RPBE. In rev-vdW-DF2, all of them were too strong. RPBE's error is mostly that of NH₃ and two alkanes, which it binds too weakly or not at all. In rev-vdW-DF2, 7 differences between them of over 0.2 eV (0.61 on average) were 25% off, and 100% had the right sign. So rev-vdW-DF2 missed our pass mark (0.2 eV and 25%, with differences under 50% off and 85% right in sign). Trends between faces are barely tested. No measured case had a halogen, a precursor or a large ligand, or was on Mo or a compound.", "A random 75 early fragments were searched again, about three times as hard and from another seed. In rev-vdW-DF2 that found a state over 0.1 eV lower (3% of a mean formation energy) in 6 of them, by at most 0.8 eV. The larger ones among them had had about 50 to 65 starts on PET-MAD, where later ones have 112."], "adsorption_energy_eV": {"reaction": "SiF2(g) → SiF2*", "rev-vdW-DF2": -3.37, "r²SCAN+rVV10": -4.0, "optB88-vdW": -3.34, "RPBE": -2.86, "range": "1.14 eV, 34% of their mean size (0.66 eV without RPBE)", "signs": "agree"}, "formation_energy_eV": {"reaction": "2 HF(g) + SiH4(g) → SiF2* + 3 H2(g)", "rev-vdW-DF2": -4.46, "r²SCAN+rVV10": -4.86, "optB88-vdW": -4.53, "RPBE": -3.75, "range": "1.11 eV, 25% of their mean size (0.40 eV without RPBE)", "signs": "agree"}, "desorption": {"about": "Whole, by detailed balance with an ideal gas, assuming that every collision sticks with no barrier, on 15 sites a nm². It may react sooner. The adsorbate's atoms vibrate harmonically on a rigid slab, with imaginary modes and those under 50 cm⁻¹ raised to that, which understates the entropy of what is loosely bound.", "°C": [200, 300, 400], "rev-vdW-DF2_zero_point_change_on_adsorbing_eV": 0.06, "free_energy_of_adsorption_at_10_Pa_eV": {"rev-vdW-DF2": [-2.06, -1.81, -1.56], "r²SCAN+rVV10": [-2.7, -2.44, -2.19], "optB88-vdW": [-2.03, -1.78, -1.52], "RPBE": [-1.56, -1.3, -1.05]}, "log10_rate_constant_per_s": {"rev-vdW-DF2": [-18.0, -11.9, -7.7], "r²SCAN+rVV10": [-24.7, -17.5, -12.5], "optB88-vdW": [-17.6, -11.7, -7.5], "RPBE": [-12.6, -7.5, -3.9], "range": [12.1, 10.0, 8.6], "range_without_RPBE": [7.1, 5.8, 5.0]}}, "in_rev-vdW-DF2": {"bonded": "Si to 2 Ir", "bonds_to_the_slab_Å": {"Si2–Ir(s)": [2.37, 2.37]}, "own_bonds_Å": {"F1–Si2": 1.6, "Si2–F3": 1.6}, "bader_charge_e": 0.59, "bader_charges_e": {"F1": -0.85, "Si2": 2.29, "F3": -0.85}, "work_function_eV": {"clean": 5.81, "with_it": 6.08}, "d_band_centre_of_the_bonded_atoms_when_clean_eV": -2.02, "largest_move_of_a_slab_atom_Å": 0.05, "wavenumbers_cm-1": "37 92 112 161 213 266 386 837 865", "poses_and_their_eV_above_it_on_the_structures_mesh": [["Si to 2 Ir", 0.0], ["Si to 4 Ir", 0.17]], "structure_Å": "F1 0.00 0.00 2.97; Si2 -0.01 -1.25 1.97; F3 0.00 -2.50 2.97; Ir(s) -1.39 -1.25 0.05; Ir(s) 1.36 -1.25 0.04"}, "run_times": ["a search for a fragment's poses with the learned potential PET-MAD (83 atoms): 562 s on 16 vCPUs (Intel Xeon).", "relaxations with a learned potential, and not DFT (83 atoms): 15 s on one shared H100.", "rev-vdW-DF2 relaxation of a slab, 4 runs (80 to 83 atoms): 48 to 195 s each on 16 vCPUs (AMD EPYC, Intel Xeon).", "rev-vdW-DF2 single point on a slab, with a search for lower electronic states, 3 runs (80 to 83 atoms): 29 to 674 s each on 16 vCPUs (AMD EPYC, Intel Xeon).", "r²SCAN+rVV10 single point on a slab, with a search for lower electronic states, 2 runs (80 to 83 atoms): 168 to 193 s each on 16 vCPUs (AMD EPYC).", "optB88-vdW single point on a slab, with a search for lower electronic states, 2 runs (80 to 83 atoms): 49 to 87 s each on 16 vCPUs (AMD EPYC, Intel Xeon).", "RPBE single point on a slab, with a search for lower electronic states, 2 runs (80 to 83 atoms): 54 to 56 s each on 16 vCPUs (AMD EPYC).", "rev-vdW-DF2 force constants of an adsorbate by finite differences in the DFT code (83 atoms): 986 s on 16 vCPUs (Intel Xeon)."]}